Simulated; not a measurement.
{"formula": "Bi2MgPtO6", "space_group": "P2_1/c", "property": "large polarons", "method": {"name": "r²SCAN, by Fröhlich's model and Feynman's solution of it, from the band masses, the Born charges and the vibrations at Γ", "program": "dft", "known_error": "In our tests on six simple semiconductors and halides, the electrons' coupling lay within 20% of the value that follows from measurements in five (listed by Devreese, arXiv:cond-mat/0004497) and was half of it in CuCl (whose measured phonon we took from memory), and holes, edges of d or f bands and compounds of Pb, Bi or Po weren't tested."}, "notes": ["Spin–orbit coupling is left out. Where an edge is made of the levels of Bi or Pt, other than s levels, it can change that carrier's mass severalfold, and the other values change with the mass.", "Masses are in electron masses, at the polar phonons' energy from each band edge, and α is the Fröhlich coupling. The model leaves out short-range forces, which can trap a carrier whatever its α.", "Here k is in the reciprocal vectors of the cell that is given.", "The remaining notes are on the crystal's structure and ground state.", "In our tests on compounds of Rh, Ir, Pd, Pt or Au with oxygen or a halogen, the gap in r²SCAN was typically 30 to 50% narrower than HSE06's, which may itself be too wide.", "With spin–orbit coupling a gap in r²SCAN is usually too narrow, so it needn't be nearer the real one than the gap without."], "structure": {"cell": {"a": 5.541, "b": 5.76, "c": 9.509, "beta": 123.99}, "sites": [["Bi", "4e", 0.2332, 0.0658, 0.7281], ["Mg", "2a", 0, 0, 0], ["Pt", "2d", 0.5, 0, 0.5], ["O", "4e", 0.1632, 0.0387, 0.2563], ["O", "4e", 0.2076, 0.6806, 0.0215], ["O", "4e", 0.3447, 0.2259, 0.0615]], "relaxed_in": "r²SCAN", "starting_structure": "a calculated one from the Alexandria database"}, "values": {"electron_frohlich_coupling": null, "electron_polaron_binding_meV": null, "electron_polaron_mass_m_e": null, "hole_frohlich_coupling": 2.66, "hole_polaron_binding_meV": 132, "hole_polaron_mass_m_e": 2.9, "mean_longitudinal_polar_phonon_meV": 48}, "ground_state": {"method": "r²SCAN", "program": "dft", "energy_above_hull_meV_per_atom": 20, "magnetic_order": "none"}, "notes_on_the_results": {"notes": ["ε∞ is 6.55 and ε₀ is 27.0, and 1/ε∞ − 1/ε₀, as a mean over directions, is 0.116. The longitudinal polar modes that screen most lie between 21 and 77 meV. One mean stands for them only roughly.", "Electrons, at the zone-boundary point k = (0.5, 0.5, −0.5): the conductivity mass is 0.85, and α uses ⟨√m⟩² = 0.83, over 2 bands. Summed over the polar modes, α is 1.85, and with a mean phonon of 48 meV the length √(ħ/2mω) is 9.8 Å. The polaron is bound by 90.8 meV, and its mass is 1.2. The bands' mixing, which is left out, would make the polaron heavier. By direction and band, the masses run from about 0.49 to 1.6 or more, so one mass stands for them only roughly. None of these numbers for the electrons counts as a value, since in r²SCAN another valley at Γ, or a flat stretch of the band, lies within 0.05 eV of their edge, and the model leaves that out.", "Holes, at the zone-boundary point k = (0.5, 0, 0): the conductivity mass is 1.4, and α uses ⟨√m⟩² = 1.7. Summed over the polar modes, α is 2.66, and with a mean phonon of 48 meV the length √(ħ/2mω) is 6.9 Å. The polaron is bound by 132 meV, and its mass is 2.9. With the band's anisotropy, the coupling adds to the polaron's mass, to first order, as α = 3.46 would in a round band. By direction and band, the masses run from about 0.58 to 5.6 or more, so one mass stands for them only roughly. The band is no ellipsoid, and by a rough estimate its warping could change the polaron's mass by a tenth to a fifth. Another valley at a point near k = (0.02, 0.5, −0.5), 0.10 eV further from the gap, is left out.", "Each band within 0.12 eV of an edge is calculated out to 0.4 Å⁻¹ from it, and interpolated smoothly between the calculated directions. The conductivity mass is from the carriers' mean squared speed in those bands, by Boltzmann's weights. Their kT is set to two fifths of the phonons' energy, so that a parabolic band's current would be carried at that energy.", "For the coupling and the range of masses, a band is taken as a parabola in each direction, which understates α and the polaron's mass where it flattens further out. Where it doesn't reach the phonons' energy, the parabola is fitted where it comes nearest to that, and is rough. In the coupling, a split-off band counts by its Boltzmann factor at 300 K, or is left out if it's over 0.04 eV away and flat in some direction. A polaron's mass is the conductivity mass times the factor that Feynman's whole solution gives for the ellipsoid that best fits its band."]}, "run_times": {"this_property": ["r²SCAN DFPT Γ-point phonons, permittivity and Born charges with their ground state (20 atoms, 60 k-points, further k-points of its own for the field's response): 65 s on 16 vCPUs (AMD EPYC).", "r²SCAN single point with band energies, 3 runs (20 atoms, 36 k-points): from 11 s (bands at 37 k-points) to 16 s (bands at 105 k-points) on 16 vCPUs, summing to 39 s.", "r²SCAN single point with band energies, 4 runs (20 atoms, 36 k-points): from 14 s (bands at 5 k-points) to 17 s (bands at 18 k-points) on 4 vCPUs (Intel Xeon), summing to 60 s.", "Together these used 32 vCPU-minutes."]}}